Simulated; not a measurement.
{"fragment": "CNH2", "formula": "CH2N", "face": "Mo(110)", "about": "Part of a network of reactions for the thermal atomic layer deposition of Mo on itself. The slab was cut from the crystal at rev-vdW-DF2's lattice (a = 3.149 Å), and is 6.7 Å thick, with its lowest 50% of atoms held. In rev-vdW-DF2's tests of this slab with Cl, CO and an adatom, a finer k-mesh than the energies' moved an energy of adsorption by up to 0.03 eV (1.5%), a wider cell (where the site was the same) by 0.02 eV (0.8%), and more held layers by 0.02 eV (0.9%), where the percentages are of those energies' mean size. ", "method": "Plane-wave PAW DFT. rev-vdW-DF2 made the structures and vibrations, from starts that learned potentials proposed, and r²SCAN+rVV10, optB88-vdW and RPBE are single points on those structures. optB88-vdW is close kin to rev-vdW-DF2, so their agreement shows little, and RPBE has no dispersion, so it binds large fragments too weakly. A star marks what is adsorbed. Each fragment is alone in its cell on a clean face, where a film that grows is crowded and rough. Energies are electronic, with no zero-point energy unless they say so. The slab is Mo64, with its lowest 32 atoms held, in a cell of 1.12 nm² by 22.5 Å, with a dipole correction. Its k-mesh is 2×2 shifted for structures and 3×3 for energies, which are extrapolated from a Gaussian smearing of 0.2 eV. Each energy had a search for lower electronic states. rev-vdW-DF2's also tested for a magnet, and the other methods have spin only where it found one. Free molecules and solids were relaxed in rev-vdW-DF2 too, in cells and meshes of their own, and each method has one cutoff for them and the slab. Atoms count as bonded within 1.22 times the sum of their covalent radii plus 0.1 Å, and hollows of different stacking aren't told apart. Wavenumbers are with the slab held still, so by the reduced mass the stretch of a bond to one of its atoms is too low, by up to about half where that atom is much the lighter.", "search": "The learned potential PET-MAD relaxed 40 starts, which were made by docking it at random sites. It then tried 16 changes to the lowest. Another learned potential relaxed 96 more starts. DFT relaxed 5 of the proposed structures.", "known_errors": ["Against 9 binding energies of H, O and small molecules on Ru, Rh and Ir, derived from measurements, the mean absolute error was 0.33 eV (29% of the mean size) in rev-vdW-DF2, 0.49 (43%) in r²SCAN+rVV10, 0.33 (29%) in optB88-vdW and 0.29 (25%) in RPBE. In rev-vdW-DF2, all of them were too strong. RPBE's error is mostly that of NH₃ and two alkanes, which it binds too weakly or not at all. In rev-vdW-DF2, 7 differences between them of over 0.2 eV (0.61 on average) were 25% off, and 100% had the right sign. So rev-vdW-DF2 missed our pass mark (0.2 eV and 25%, with differences under 50% off and 85% right in sign). Trends between faces are barely tested. No measured case had a halogen, a precursor or a large ligand, or was on Mo or a compound.", "A random 75 early fragments were searched again, about three times as hard and from another seed. In rev-vdW-DF2 that found a state over 0.1 eV lower (3% of a mean formation energy) in 6 of them, by at most 0.8 eV. The larger ones among them had had about 50 to 65 starts on PET-MAD, where later ones have 112."], "formation_energy_eV": {"reaction": "CH4(g) + NH3(g) → CNH2* + 2.5 H2(g)", "rev-vdW-DF2": 0.42, "r²SCAN+rVV10": 0.53, "optB88-vdW": 0.45, "RPBE": 1.17, "range": "0.75 eV, 117% of their mean size (0.11 eV without RPBE)", "signs": "agree"}, "in_rev-vdW-DF2": {"bonded": "C to 3 Mo; N to 1 Mo", "bonds_to_the_slab_Å": {"C1–Mo(s)": [2.04, 2.13, 2.18], "N2–Mo(s)": [2.3]}, "own_bonds_Å": {"C1–N2": 1.41, "N2–H3": 1.02, "N2–H4": 1.02}, "bader_charge_e": -0.8, "bader_charges_e": {"C1": -0.47, "N2": -1.1, "H3": 0.39, "H4": 0.39}, "work_function_eV": {"clean": 4.84, "with_it": 4.3}, "d_band_centre_of_the_bonded_atoms_when_clean_eV": -0.21, "largest_move_of_a_slab_atom_Å": 0.12, "wavenumbers_cm-1": "166 221 319 403 467 622 753 1087 1154 1558 3324 3421", "poses_and_their_eV_above_it_on_the_structures_mesh": [["C to 3 Mo; N to 1 Mo", 0.0], ["C to 3 Mo; N to 1 Mo", 0.07], ["C to 4 Mo", 0.18]], "structure_Å": "C1 0.00 0.00 1.36; N2 0.91 0.55 2.28; H3 0.60 1.37 2.81; H4 1.49 -0.09 2.83; Mo(s) -0.32 -1.58 0.10; Mo(s) -1.34 1.02 0.06; Mo(s) 1.49 0.96 0.09"}, "run_times": ["a search for a fragment's poses with the learned potential PET-MAD (68 atoms): 71 s on 16 vCPUs (AMD EPYC).", "relaxations with a learned potential, and not DFT (68 atoms): 11 s on one shared H100.", "rev-vdW-DF2 relaxation of a slab, 6 runs (64 to 68 atoms): 29 to 87 s each on 16 vCPUs (AMD EPYC).", "rev-vdW-DF2 single point on a slab, with a search for lower electronic states, 3 runs (64 to 68 atoms): 19 to 242 s each on 16 vCPUs (AMD EPYC).", "r²SCAN+rVV10 single point on a slab, with a search for lower electronic states, 2 runs (64 to 68 atoms): 123 to 125 s each on 16 vCPUs (AMD EPYC).", "optB88-vdW single point on a slab, with a search for lower electronic states, 2 runs (64 to 68 atoms): 37 to 43 s each on 16 vCPUs (AMD EPYC).", "RPBE single point on a slab, with a search for lower electronic states, 2 runs (64 to 68 atoms): 32 s each on 16 vCPUs (AMD EPYC).", "rev-vdW-DF2 force constants of an adsorbate by finite differences in the DFT code (68 atoms): 284 s on 16 vCPUs (AMD EPYC)."]}